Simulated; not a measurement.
{"material": "AlN with Y on 16.7% of the cation sites, as a (0001) film at +1% biaxial strain", "wanted": "its permittivity, stiffness and piezoelectric constants", "series": ["AlN with 8 X on cation sites, in a cell of 48 formula units, as a film at +1% strain: the element X changes", "AlN with n Y on cation sites, in a cell of 48 formula units, as a film at +1% strain: the number n changes", "AlN with 8 Y on cation sites, in a cell of 48 formula units, as a film: the strain changes", "Wurtzites with 8 Y on cation sites, in a cell of 48 formula units, as a film at +1% strain: the host changes"], "method": "Plane-wave PAW DFT in our DFT code, at 0 K, in a neutral periodic cell of 48 formula units, Al40Y8N48, with a smooth cutoff centred at 570 eV (510 in HSE06). Structures were searched with the learned potential PET-MAD, and relaxed on the forces of r²SCAN+rVV10. The cations are in one fixed quasi-random arrangement. The film is a bulk cell with no surfaces, whose plane is held at this strain from the same composition's stress-free wurtzite phase (positive is tensile). Its height is free. Values in r²SCAN, PBEsol and LDA are each relaxed again in that functional, on its own lattice. Gaps are between the last filled and the first empty level on four k-points that include Γ, after a search for lower electronic states, and HSE06's are on the r²SCAN+rVV10 structures. Optical permittivities and Born charges are by perturbation theory, on k-points that our DFT code refines. The ions' harmonic response, the stiffness and the Berry phases are by finite differences on the k-point (¼, ¼, ¼).", "definitions": "Permittivities are relative and at fixed strain, stiffnesses are at fixed field, and piezoelectric constants are the proper ones. All are those of one domain, with no part from moving walls, hopping defects or a change of phase. Axis 3 is c, from a cation to the anion that it bonds along c, and the tensors are averaged about it. d33f = e33/C33 and e31f = e31 − e33·C13/C33 are a clamped film's, kt² = e33²/(e33² + ε₀·ε33·C33), and the sound speed is the longitudinal one at open circuit. Stiffnesses are the slopes of the stress in the strained state, and C13 is that of σ3. The effective polar frequency is that at which one vibration with all the Born charges' strength would give the ions' part of the permittivity. The shifts are means along axis 3, for a field or a strain along it, and linearity is tested only there. Coordinations are Hoppe's effective ones.", "known_errors": ["Mean errors of r²SCAN+rVV10 against measurements at room temperature, with marks that were set beforehand: undoped wurtzites' stiffness, 5% on 15 values (mark 10%); undoped wurtzites' piezoelectric constants, 17% on 6 values (mark 20%); undoped wurtzites' static permittivity, 8% on 5 values (mark 15%); AlScN's stiffness, 5% on 14 values (mark 10%) and 8% on 6 changes with doping (mark 50%); AlScN's piezoelectric constants e, 10% on 11 values (mark 20%) and 22% on 2 changes with doping (mark 50%); AlScN's piezoelectric constants d, 13% on 7 values (mark 30%); d33 in wurtzite alloys other than AlScN, 57% on 4 values (mark 30%), which misses; their gain in d33, 37% on 6 changes with doping (mark 50%); AlN alloys' coupling, 36% on 7 values (mark 30%) and 65% on 2 changes with doping (mark 50%), which misses; AlN alloys' sound speed, 6% on 5 values (mark 7%) and 20% on 3 changes with doping (mark 50%); AlN alloys' static permittivity, 19% on 8 values (mark 20%); wurtzites' optical permittivity, 12% on 11 values (mark 10%) and 37% on 5 changes with doping (mark 50%), which misses.", "For AlN and its alloys alone, the sizes were off by these amounts: static permittivity −35 to +15% (9 values); constants e −13 to +24% (14 values); constants d −22 to +28% (9 values); coupling −4 to +94% (7 values); stiffness −16 to +14% (19 values); optical permittivity −6 to −3% (3 values).", "Most alloys' measured values are films' or resonators', and laboratories differ by up to about half, so that error may not all be the method's. Strained films, GaN's piezoelectric constants and hosts other than AlN, GaN and ZnO weren't checked against measurements.", "Against denser k-meshes, in three alloys, the semilocal permittivities, stiffnesses and e33 moved by 0.2% at most, and the shears' e by under 2%.", "In 8 polar cells VASP, along our DFT code's patterns of shifts, differed on average by 12.6% in the ions' part of ε33, 1.2% in e33 and 0.3% in C33.", "In 12 nitride alloys, the standard deviation between two or three quasi-random arrangements was 0 to 8% in e33, 1 to 12% in d33f and 0 to 5% in ε33."], "phases": {"wurtzite": {"static_permittivity_33": {"r²SCAN+rVV10": 11.65, "r²SCAN": 11.69, "PBEsol": 12.5, "LDA": 12.2}, "static_permittivity_11": {"r²SCAN+rVV10": 9.3, "r²SCAN": 9.33, "PBEsol": 9.82, "LDA": 9.61}, "optical_permittivity_33": {"r²SCAN+rVV10": 4.86, "r²SCAN": 4.84, "PBEsol": 5.33, "LDA": 5.23}, "optical_permittivity_11": {"r²SCAN+rVV10": 4.73, "r²SCAN": 4.71, "PBEsol": 5.16, "LDA": 5.08}, "e33_C_per_m2": {"r²SCAN+rVV10": 1.97, "r²SCAN": 1.92, "PBEsol": 2.12, "LDA": 2.19}, "e31_C_per_m2": {"r²SCAN+rVV10": -0.68, "r²SCAN": -0.65, "PBEsol": -0.72, "LDA": -0.75}, "e15_C_per_m2": {"r²SCAN+rVV10": -0.32, "r²SCAN": -0.3, "PBEsol": -0.33, "LDA": -0.35}, "d33f_pm_per_V": {"r²SCAN+rVV10": 7.2, "r²SCAN": 7.02, "PBEsol": 8.54, "LDA": 8.43}, "e31f_C_per_m2": {"r²SCAN+rVV10": -1.51, "r²SCAN": -1.44, "PBEsol": -1.69, "LDA": -1.77}, "thickness_coupling_kt2_percent": {"r²SCAN+rVV10": 12.1, "r²SCAN": 11.5, "PBEsol": 14.0, "LDA": 14.6}, "C33_GPa": {"r²SCAN+rVV10": 274, "r²SCAN": 274, "PBEsol": 248, "LDA": 260}, "C11_GPa": {"r²SCAN+rVV10": 306, "r²SCAN": 305, "PBEsol": 289, "LDA": 302}, "C12_GPa": {"r²SCAN+rVV10": 130, "r²SCAN": 127, "PBEsol": 127, "LDA": 135}, "C13_GPa": {"r²SCAN+rVV10": 115, "r²SCAN": 113, "PBEsol": 114, "LDA": 121}, "C44_GPa": {"r²SCAN+rVV10": 101, "r²SCAN": 102, "PBEsol": 94, "LDA": 98}, "sound_speed_along_c_km_per_s": {"r²SCAN+rVV10": 9.2, "r²SCAN": 9.18, "PBEsol": 8.86, "LDA": 8.99}, "gap_eV": {"r²SCAN+rVV10": 3.82, "r²SCAN": 3.84, "PBEsol": 3.21, "LDA": 3.35, "HSE06": 4.58}, "lattice_constants_A": {"r²SCAN+rVV10": [3.256, 5.033], "r²SCAN": [3.26, 5.043], "PBEsol": [3.263, 5.027], "LDA": [3.238, 4.985]}, "what_explains_them_in_r²SCAN+rVV10": {"c_over_a": 1.546, "mean_u": 0.3906, "least_and_most_buckling_of_a_column_A": [0.16, 0.66], "volume_per_cation_site_A3": 23.11, "density_g_per_cm3": 3.687, "by_element": {"Al": {"coordination": 4.0, "bond_A": 1.915, "bader_charge_e": 2.49, "born_charge_11_33_e": [2.58, 2.71], "shift_against_N_pm_per_MV_per_cm": 0.26, "shift_against_N_pm_per_percent_of_strain": 0.97}, "Y": {"coordination": 4.1, "bond_A": 2.219, "bader_charge_e": 1.98, "born_charge_11_33_e": [3.19, 3.43], "shift_against_N_pm_per_MV_per_cm": 0.47, "shift_against_N_pm_per_percent_of_strain": 2.35}, "N": {"coordination": 3.7, "bond_A": 1.933, "bader_charge_e": -2.4, "born_charge_11_33_e": [-2.68, -2.83]}}, "mean_stress_in_the_plane_GPa": 3.5, "effective_polar_frequency_11_33_per_cm": [587, 508], "ions'_part_of_the_permittivity_33": {"linear": 6.79, "between fields of ±1 MV/cm": 6.78}, "with_the_ions_clamped": {"e33_C_per_m2": -0.44, "C33_GPa": 394}, "ions'_part_of_e33_C_per_m2": {"linear": 2.41, "between strains of ±0.5%": 2.42}}, "second_code": {"method": "VASP 6.6.1, in r²SCAN+rVV10 at 600 eV on a shifted 2×2×2 k-mesh, from its own forces, stresses and Berry phases at our DFT code's structure, with the ions free only along our DFT code's patterns of shifts", "ions'_part_of_the_permittivity_33": {"our DFT code": 6.79, "VASP": 6.61}, "e33_C_per_m2": {"our DFT code": 1.97, "VASP": 1.99}, "C33_GPa": {"our DFT code": 274, "VASP": 275}}}}, "changes": {"from": "AlN with Y on 16.7% of the cation sites, as a (0001) film at 0% biaxial strain", "the wurtzite phase's static permittivity along c": {"r²SCAN+rVV10": 0.3, "r²SCAN": 0.29, "PBEsol": 0.38, "LDA": 0.37, "methods_agree_on_the_sign": "yes"}, "the wurtzite phase's e33, in C/m²": {"r²SCAN+rVV10": 0.18, "r²SCAN": 0.18, "PBEsol": 0.21, "LDA": 0.21, "methods_agree_on_the_sign": "yes"}, "the wurtzite phase's d33 with its plane clamped, in pm/V": {"r²SCAN+rVV10": 1.05, "r²SCAN": 1.04, "PBEsol": 1.36, "LDA": 1.3, "methods_agree_on_the_sign": "yes"}, "the wurtzite phase's thickness coupling kt², in %": {"r²SCAN+rVV10": 2.2, "r²SCAN": 2.2, "PBEsol": 2.7, "LDA": 2.7, "methods_agree_on_the_sign": "yes"}, "the wurtzite phase's C33, in GPa": {"r²SCAN+rVV10": -17, "r²SCAN": -17, "PBEsol": -17, "LDA": -18, "methods_agree_on_the_sign": "yes"}}, "r²SCAN+rVV10_structure_of_the_wurtzite_phase": {"cell_A": [[9.768, 0.0, 0.0], [0.0, 11.28, 0.0], [0.0, 0.0, 10.066]], "fractional_positions": {"Al": "0.0030 0.0006 0.0002; 0.1618 0.2468 0.9982; 0.9968 0.1612 0.2485; 0.1607 0.4078 0.2458; 0.9920 0.0003 0.5014; 0.1541 0.2510 0.4986; 0.9967 0.1661 0.7496; 0.1605 0.4086 0.7544; 0.0103 0.5053 0.9956; 0.1573 0.7560 0.0031; 0.0046 0.6758 0.2503; 0.1547 0.9243 0.2476; 0.9936 0.4992 0.5085; 0.1517 0.7586 0.5034; 0.9950 0.6688 0.7505; 0.1560 0.9223 0.7553; 0.3274 0.9993 0.0030; 0.4993 0.2515 0.0067; 0.3282 0.1753 0.2450; 0.5084 0.3999 0.2513; 0.5061 0.2428 0.4942; 0.3283 0.1579 0.7539; 0.3302 0.4891 0.0141; 0.4962 0.7540 0.9981; 0.5060 0.9262 0.2548; 0.5119 0.7554 0.5119; 0.4984 0.9195 0.7510; 0.8335 0.2509 0.9937; 0.6713 0.1592 0.2563; 0.6758 0.9969 0.5040; 0.8334 0.2498 0.5071; 0.6679 0.1639 0.7434; 0.8412 0.4196 0.7551; 0.6642 0.4990 0.9988; 0.8467 0.7514 0.9976; 0.8407 0.9202 0.2556; 0.6788 0.5009 0.5126; 0.8351 0.7493 0.5078; 0.6777 0.6733 0.7555; 0.8427 0.9143 0.7474", "Y": "0.3300 0.0042 0.4876; 0.5061 0.4012 0.7455; 0.3265 0.6728 0.2368; 0.3280 0.4900 0.4774; 0.3260 0.6715 0.7456; 0.6699 0.0019 0.9900; 0.8457 0.4125 0.2439; 0.6698 0.6738 0.2434", "N": "0.9972 0.0045 0.1896; 0.1565 0.2461 0.1870; 0.9938 0.1633 0.4418; 0.1288 0.4048 0.4312; 0.9974 0.0057 0.6908; 0.1622 0.2446 0.6928; 0.9977 0.1651 0.9390; 0.1667 0.4110 0.9452; 0.0299 0.5193 0.1812; 0.1462 0.7705 0.1870; 0.9966 0.6632 0.4434; 0.1387 0.9128 0.4337; 0.0037 0.5010 0.6996; 0.1373 0.7666 0.6902; 0.0042 0.6661 0.9380; 0.1648 0.9196 0.9462; 0.3301 0.0061 0.2047; 0.5053 0.2377 0.1951; 0.3277 0.1981 0.4311; 0.5324 0.4042 0.4479; 0.3252 0.9944 0.7077; 0.4951 0.2141 0.6784; 0.3322 0.1669 0.9471; 0.4947 0.4160 0.9631; 0.3358 0.4697 0.2113; 0.4989 0.7792 0.1795; 0.3321 0.6924 0.4712; 0.5240 0.9108 0.4428; 0.3146 0.4845 0.6934; 0.5236 0.7609 0.6985; 0.3275 0.6602 0.9790; 0.4771 0.9103 0.9363; 0.6728 0.9989 0.2103; 0.8315 0.2262 0.1818; 0.6733 0.1616 0.4470; 0.8341 0.4151 0.4652; 0.6734 0.9979 0.7032; 0.8329 0.2519 0.6967; 0.6627 0.1928 0.9288; 0.8401 0.4199 0.9517; 0.6516 0.4886 0.1832; 0.8562 0.7644 0.1852; 0.6702 0.6642 0.4641; 0.8349 0.9129 0.4481; 0.6888 0.5119 0.7026; 0.8370 0.7520 0.6959; 0.6699 0.6702 0.9522; 0.8585 0.9074 0.9334"}}, "run_times": ["one phase's search with PET-MAD, and its r²SCAN+rVV10 relaxations in our DFT code (96 atoms): 133 s on 4 vCPUs (AMD EPYC).", "one phase's search with PET-MAD, and its r²SCAN+rVV10 relaxations in our DFT code (96 atoms): 184 s on 8 vCPUs (AMD EPYC).", "one phase's r²SCAN+rVV10 relaxations in our DFT code as a clamped film, with starts and steps from PET-MAD (96 atoms): 94 s on 8 vCPUs (AMD EPYC).", "r²SCAN+rVV10 relaxations and responses to fields and strains, for 1 phase, in our DFT code (96 atoms): 768 s on 16 vCPUs (Intel Xeon 6975P-C).", "the phases relaxed again in r²SCAN, in our DFT code, with steps from PET-MAD (96 atoms): 86 s on 8 vCPUs (Intel Xeon).", "r²SCAN relaxations and responses to fields and strains, for 1 phase, in our DFT code (96 atoms): 362 s on 16 vCPUs (AMD EPYC).", "the phases relaxed again in PBEsol, in our DFT code, with steps from PET-MAD (96 atoms): 88 s on 8 vCPUs (AMD EPYC 9755).", "PBEsol relaxations and responses to fields and strains, for 1 phase, in our DFT code (96 atoms): 532 s on 16 vCPUs (AMD EPYC 9755).", "the phases relaxed again in LDA, in our DFT code, with steps from PET-MAD (96 atoms): 96 s on 8 vCPUs (AMD EPYC 9755).", "LDA relaxations and responses to fields and strains, for 1 phase, in our DFT code (96 atoms): 218 s on 16 vCPUs (AMD EPYC).", "HSE06 single points in our DFT code, with a search for lower electronic states (96 atoms): 134 s on 16 vCPUs (Intel Xeon)."]}